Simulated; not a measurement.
{"step": "CH2C(O)CHC(CH2)O* → CH2C(O)CHC(CH)O* + H*", "covered_by": "O*, 4 in the cell, or 3.9 a nm²", "face": "Ru(0001)", "about": "Part of a network of reactions for the thermal atomic layer deposition of Ru on itself. The slab was cut from the crystal at rev-vdW-DF2's lattice (a = 2.711, c = 4.276 Å), and is 6.4 Å thick, with its lowest 50% of atoms held. In rev-vdW-DF2's tests of this slab with Cl, CO and an adatom, a finer k-mesh than the energies' moved an energy of adsorption by up to 0.01 eV (0.5%), a wider cell (where the site was the same) by 0.01 eV (0.6%), and more held layers by 0.07 eV (3.3%), where the percentages are of those energies' mean size.", "method": "Plane-wave PAW DFT in our DFT code. rev-vdW-DF2 made the structures and vibrations, from starts that learned potentials proposed, and r²SCAN+rVV10, optB88-vdW and RPBE are single points on those structures. optB88-vdW is close kin to rev-vdW-DF2, so their agreement shows little. RPBE has no dispersion, so it binds large fragments too weakly, to the slab and to each other. A star marks what is adsorbed. Energies are electronic, with no zero-point energy unless they say so. PET-MAD ran with D3 dispersion. The slab is Ru64, with its lowest 32 atoms held, in a cell of 1.02 nm² by 22.5 Å, with a dipole correction. Its k-mesh is 2×2 shifted for structures and 3×3 shifted for energies, which are extrapolated from a Gaussian smearing of 0.2 eV. Each energy had a search for lower electronic states. rev-vdW-DF2's also tested for a magnet, and the other methods have spin only where it found one. In a bond or a structure the slab's atoms are marked (s) and the layer's (l), and z is from the slab's highest atom under the layer alone. Atoms count as bonded within 1.22 times the sum of their covalent radii plus 0.1 Å, and hollows of different stacking aren't told apart. Wavenumbers are with the slab held still, so by the reduced mass the stretch of a bond to one of its atoms is too low, by up to about half where that atom is much the lighter. The layer is held still too, so the stretch of a heavy atom's bond to one of its light atoms can be several times too low. The layer's copies are spectators, and whatever the equation names is added to them. Every structure has that same count, which stay whole on the slab but are arranged anew, and its energy is taken against the layer alone, as its own search arranged it, which needn't be the lowest way. What is added can squeeze the spectators into the rest of a small cell, which can cost more than on a wide face at this coverage. Only a metal atom that is added, bare or in a complex, may bond to spectators, and not if one of its ligands is their like. Any other bond to one counts as another species, and so as another step. Whether such a layer would form, or last at a process's temperature, isn't tested here. Each reactant and product is at its lowest found, in a cell of its own with the whole layer.", "the_layer_alone_in_rev-vdW-DF2": {"copies_by_their_bonds": {"O to 3 Ru": 4}}, "search": "The learned potential PET-MAD began 18 scans and 40 guesses with the bonds half made, tried tops in 64 further arrangements of the spectators, and refined the lowest. DFT tried 3 of its lowest paths, and a lower one may exist. Moves between sites, of the spectators too, are taken to be faster than the step.", "known_errors": ["Against 15 barriers of small molecules on Ru, Rh, Ir and NiAl, derived from measurements (three are those of functionals that match molecular beams, one of them RPBE), the mean absolute error was 0.41 eV (46% of the mean size) in rev-vdW-DF2, 0.50 (55%) in r²SCAN+rVV10, 0.35 (39%) in optB88-vdW and 0.16 (18%) in RPBE. On average rev-vdW-DF2 put the 7 from the gas 0.56 eV (77%) too low, the 5 splittings on the surface 0.29 eV (31%) too low and the 3 recombinations 0.28 eV (22%) too high. In rev-vdW-DF2, 29 differences between them of over 0.2 eV (0.87 on average) were 58% off, and 86% had the right sign. So rev-vdW-DF2 missed our pass mark (0.2 eV and 25%, with differences under 50% off and 85% right in sign). RPBE met it. Trends between faces are barely tested. No measured case had a halogen, a precursor or a large ligand, or was on Mo or a silicide.", "That check is of clean faces. Among spectators only two values were checked, water's binding among O on Ru and CO's barrier to burning among O on Rh (with 0.44 of a layer, against the measured 0.5), and the mean absolute error was 0.18 eV (20% of the mean size) in rev-vdW-DF2, 0.33 (37%) in r²SCAN+rVV10, 0.18 (21%) in optB88-vdW and 0.27 (30%) in RPBE. These are too few for a pass.", "A lower arrangement may exist. A fragment that is no step's reactant has seldom had such a start.", "Of 161 random states and tops on covered faces, a search twice as long from another seed found one lower by over 0.1 eV for 29 (18%), by 1.12 eV at most, and only a higher one for 25. It found one for 1 of the 2 that had none.", "In 14 random cases with no spin in the narrower cells, VASP's r²SCAN+rVV10 gave the saddles' heights over their two ends within 0.008 eV of this program's on average (1.0% of their mean size), and 0.04 eV at worst."], "outcome": "The top is a saddle that was converged on DFT's forces, with a negative curvature along its mode. DFT relaxations from its two sides gave the structures before and after it. Those could stop at 0.05 eV/Å, so either may be a shelf and no true minimum.", "top_above_the_reactants_eV": {"covered": {"rev-vdW-DF2": 1.33, "r²SCAN+rVV10": 1.35, "optB88-vdW": 1.44, "RPBE": 1.42, "range": "0.11 eV, 8% of their mean size (0.11 eV without RPBE)"}, "clean": {"rev-vdW-DF2": 0.96, "r²SCAN+rVV10": 0.98, "optB88-vdW": 1.09, "RPBE": 1.13}}, "top_above_the_products_eV": {"covered": {"rev-vdW-DF2": 0.28, "r²SCAN+rVV10": 0.31, "optB88-vdW": 0.28, "RPBE": 0.27, "range": "0.04 eV, 14% of their mean size (0.03 eV without RPBE)"}, "clean": {"rev-vdW-DF2": 0.54, "r²SCAN+rVV10": 0.56, "optB88-vdW": 0.53, "RPBE": 0.53}}, "reaction_energy_eV": {"covered": {"rev-vdW-DF2": 1.05, "r²SCAN+rVV10": 1.04, "optB88-vdW": 1.16, "RPBE": 1.15, "range": "0.12 eV, 11% of their mean size (0.12 eV without RPBE)", "signs": "agree"}, "clean": {"rev-vdW-DF2": 0.43, "r²SCAN+rVV10": 0.42, "optB88-vdW": 0.56, "RPBE": 0.59}}, "rise_of_the_top_from_the_clean_face_eV": {"rev-vdW-DF2": 0.8, "r²SCAN+rVV10": 0.88, "optB88-vdW": 0.79, "RPBE": 0.87, "range": "0.09 eV, 11% of their mean size (0.09 eV without RPBE)", "signs": "agree"}, "rates": {"about": "By transition-state theory, at kT/h over the highest in free energy of the top and the two sides, with no tunnelling, diffusion or count of equivalent paths. Where two fragments meet, a constant is per site, and is to be multiplied by both coverages. The adsorbate's atoms vibrate harmonically on a rigid slab, with imaginary modes and those under 50 cm⁻¹ raised to that, which understates the entropy of what is loosely bound. They leave out the layer's own vibrations and the entropy of its arrangements.", "°C": [200, 300, 400], "forward": {"rev-vdW-DF2_zero_point_change_to_the_top_eV": -0.17, "rev-vdW-DF2_prefactor_over_the_top_at_300_°C_per_s": "1.3e+13", "log10_rate_constant_per_s": {"rev-vdW-DF2": [0.6, 2.9, 4.4], "r²SCAN+rVV10": [0.4, 2.7, 4.3], "optB88-vdW": [-0.5, 1.9, 3.7], "RPBE": [-0.3, 2.1, 3.8], "range": [1.1, 1.0, 0.7], "range_without_RPBE": [1.1, 1.0, 0.7]}}, "backward": {"rev-vdW-DF2_zero_point_change_to_the_top_eV": -0.02, "rev-vdW-DF2_prefactor_over_the_top_at_300_°C_per_s": "1.3e+13", "log10_rate_constant_per_s": {"rev-vdW-DF2": [10.2, 10.8, 11.2], "r²SCAN+rVV10": [10.0, 10.6, 11.0], "optB88-vdW": [10.3, 10.8, 11.2], "RPBE": [10.4, 10.9, 11.3], "range": [0.4, 0.3, 0.3], "range_without_RPBE": [0.3, 0.2, 0.2]}}}, "in_rev-vdW-DF2": {"apart": {"CH2C(O)CHC(CH2)O*": "C to 1 Ru (×3); O to 1 Ru (×2)", "CH2C(O)CHC(CH)O*": "C to 2 Ru; C to 1 Ru (×3); O to 1 Ru (×2)", "H*": "H to 3 Ru"}, "along_the_path": {"before": {"eV_against_the_top_on_the_structures_mesh": -1.36, "parting_C9–H11_Å": 1.1, "bonded": "C to 1 Ru (×3); O to 1 Ru (×2)"}, "top": {"eV_against_the_top_on_the_structures_mesh": 0.0, "parting_C9–H11_Å": 1.69, "bonded": "C to 1 Ru (×3); O to 1 Ru (×2); C to 2 Ru; H to 1 Ru"}, "after": {"eV_against_the_top_on_the_structures_mesh": -0.28, "parting_C9–H11_Å": 2.43, "bonded": "C to 1 Ru (×3); O to 1 Ru (×2); C to 2 Ru; H to 3 Ru"}}, "at_the_top": {"bonds_to_the_slab_Å": {"C1–Ru(s)": [2.22], "O5–Ru(s)": [2.08], "C6–Ru(s)": [2.22], "C8–Ru(s)": [2.23], "C9–Ru(s)": [2.01, 2.22], "H11–Ru(s)": [1.65], "O12–Ru(s)": [2.08]}, "own_bonds_Å": {"C1–C4": 1.43, "C4–O5": 1.32, "C4–C6": 1.45, "C6–C8": 1.44, "C8–C9": 1.47, "C8–O12": 1.31}, "bader_charge_e": -1.11, "bader_charges_e": {"C1": -0.17, "C4": 0.64, "O5": -1.04, "C6": -0.11, "C8": 0.66, "C9": -0.31, "O12": -1.05}, "work_function_eV": {"the_layer_alone": 5.46, "with_it": 5.14}, "wavenumbers_cm-1": "635i 115 156 185 262 311 333 348 355 381 388 438 487 592 626 639 657 732 790 828 861 920 940 998 1072 1142 1254 1297 1335 1397 1409 1863 2953 2999 3058 3097", "to_the_nearest_spectators_Å": ["H10–O(l) 2.44", "O5–O(l) 2.90", "O5–O(l) 3.47"], "structure_Å": "C1 0.00 0.00 2.15; H2 0.87 -0.62 2.41; H3 -0.02 0.99 2.62; C4 -1.24 -0.71 2.12; O5 -1.30 -2.02 1.98; C6 -2.54 -0.06 2.25; H7 -3.33 -0.68 2.68; C8 -2.79 1.34 2.05; C9 -4.17 1.52 1.59; H10 -4.96 1.10 2.24; H11 -4.59 3.15 1.55; O12 -1.89 2.30 2.02; Ru(s) -0.22 0.25 -0.04; Ru(s) -1.65 -2.06 -0.07; Ru(s) -3.06 0.26 0.12; Ru(s) -4.38 2.70 -0.03; Ru(s) -1.66 2.60 -0.02; O(l) -7.13 1.06 1.14; O(l) 0.97 -3.60 1.13; O(l) -4.27 -3.63 1.17"}}, "run_times": ["a search for a fragment's layers with the learned potential PET-MAD (82 atoms): 707 s on 16 vCPUs (AMD EPYC).", "anneals by molecular dynamics, and relaxations with a learned potential, and not DFT (68 atoms): 100 s on one shared H100.", "relaxations with a learned potential, and not DFT (68 atoms): 1 s on one shared H100.", "rev-vdW-DF2 relaxation of a slab in our DFT code, 5 runs (68 atoms): 27 to 133 s each on 16 vCPUs (AMD EPYC, Intel Xeon).", "rev-vdW-DF2 single point on a slab in our DFT code, with a search for lower electronic states, 3 runs (68 to 80 atoms): 15 to 530 s each on 16 vCPUs (AMD EPYC, Intel Xeon).", "a search for a fragment's poses with the learned potential PET-MAD (76 atoms): 197 s on 16 vCPUs (AMD EPYC).", "a search for a step's saddles with the learned potential PET-MAD, 2 runs (76 to 80 atoms): 430 to 969 s each on 16 vCPUs (AMD EPYC, Intel Xeon).", "a search for a fragment's poses among spectators with the learned potential PET-MAD (80 atoms): 217 s on 16 vCPUs (Intel Xeon).", "rev-vdW-DF2 search for a saddle and its ends in our DFT code, with the learned potential PET-MAD choosing the steps (80 atoms): 593 s on 16 vCPUs (AMD EPYC).", "r²SCAN+rVV10 single point on a slab in our DFT code, with a search for lower electronic states, 2 runs (68 to 80 atoms): 116 to 195 s each on 16 vCPUs (AMD EPYC, Intel Xeon).", "optB88-vdW single point on a slab in our DFT code, with a search for lower electronic states, 2 runs (68 to 80 atoms): 42 to 50 s each on 16 vCPUs (AMD EPYC).", "RPBE single point on a slab in our DFT code, with a search for lower electronic states, 2 runs (68 to 80 atoms): 25 to 55 s each on 16 vCPUs (AMD EPYC, Intel Xeon).", "rev-vdW-DF2 force constants of an adsorbate by finite differences in our DFT code, 2 runs (80 atoms): 542 to 1,072 s each on 16 vCPUs (AMD EPYC, Intel Xeon)."]}